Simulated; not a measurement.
{"formula": "Ca(AsF6)2", "space_group": "P-4m2", "property": "phonon spectrum", "method": {"name": "harmonic phonons by finite displacements in r²SCAN+rVV10", "program": "Our DFT code for the forces and phonopy 4.13 for the interpolation, with our own scripts for the force constants and sums", "known_error": "In our tests of r²SCAN, 11 of 136 crystals with a measured structure had an imaginary mode, and in 7 crystals whose lowest mode was at 20i to 73i cm⁻¹, VASP's lay within 9 cm⁻¹ of it."}, "notes": ["The force constants are from frozen waves at 6 distinct wavevectors, on a superlattice that is at least 10 Å across.", "The LO–TO splitting is from Born charges and ε∞ found by perturbation theory in our DFT code with r²SCAN.", "The optical frequencies at Γ are without the shift of the longitudinal modes.", "The zone's boundary is listed only where a wave doubles the cell.", "The dispersion's lines are in the reciprocal axes of the conventional cell, and run from Γ up to the wave that doubles the primitive cell. A point with * is interpolated, which is least sure for the lowest branches, and can make a real mode imaginary. At ζ = 0 the longitudinal modes have their shift for that direction.", "A negative frequency is an imaginary one.", "The remaining notes are on the crystal's structure and ground state.", "The gap of a halide in r²SCAN+rVV10 is typically 25 to 35% too narrow, by our tests."], "caution": "Some of these results are doubtful; see the notes after them.", "values": {"has_imaginary_modes": true, "most_imaginary_frequency_cm-1": -77, "most_imaginary_at": "Γ", "highest_frequency_cm-1": 793, "optical_frequencies_at_gamma_cm-1": [-77, -77, -48, -40, 65, 65, 91, 91, 106, 128, 128, 194, 219, 219, 241, 246, 257, 257, 354, 354, 367, 367, 371, 376, 382, 382, 388, 408, 408, 413, 539, 570, 571, 582, 667, 676, 685, 685, 701, 701, 759, 770], "highest_longitudinal_frequency_at_gamma_cm-1": 793, "frequencies_at_zone_boundary_cm-1": {"M": [-73, -60, 46, 60, 60, 62, 80, 86, 92, 104, 104, 121, 151, 176, 176, 214, 217, 246, 246, 261, 263, 352, 360, 360, 361, 368, 375, 381, 393, 393, 396, 410, 437, 544, 544, 613, 613, 665, 665, 681, 693, 710, 723, 761, 761], "Z": [-55, -55, -48, -40, 23, 23, 42, 59, 59, 72, 72, 95, 128, 128, 217, 219, 219, 242, 246, 257, 257, 358, 358, 363, 363, 375, 376, 383, 383, 408, 408, 418, 422, 542, 570, 571, 589, 669, 677, 686, 686, 701, 701, 775, 789], "A": [-47, -21, 50, 59, 59, 64, 68, 72, 75, 104, 104, 118, 151, 173, 173, 213, 217, 246, 246, 260, 264, 358, 360, 360, 360, 367, 367, 386, 394, 394, 394, 414, 434, 546, 546, 607, 607, 666, 666, 686, 688, 714, 718, 764, 764], "X": [-32, 29, 37, 39, 40, 43, 53, 54, 55, 81, 82, 110, 131, 180, 180, 209, 224, 244, 245, 255, 265, 356, 360, 362, 365, 367, 372, 379, 396, 396, 403, 406, 438, 552, 554, 580, 589, 667, 669, 671, 693, 721, 741, 763, 763], "R": [-29, 20, 23, 37, 38, 42, 47, 50, 55, 82, 89, 117, 131, 178, 180, 207, 224, 239, 247, 259, 265, 355, 361, 362, 365, 368, 374, 379, 384, 388, 403, 414, 440, 552, 554, 580, 589, 666, 668, 671, 693, 708, 726, 774, 777]}, "dispersion_cm-1": {"(ζ, 0, 0)": {"ζ = 0": [-77, -74, -48, -40, 0, 0, 0, 65, 66, 91, 92, 106, 128, 176, 194, 219, 219, 241, 246, 257, 257, 354, 355, 367, 368, 371, 376, 382, 388, 396, 408, 413, 432, 539, 570, 571, 582, 667, 676, 685, 694, 701, 743, 759, 770], "ζ = 1/4*": [-66, -60, -6, 22, 31, 43, 45, 60, 75, 78, 84, 104, 129, 179, 186, 215, 222, 243, 246, 256, 261, 355, 357, 365, 366, 369, 374, 380, 390, 402, 406, 407, 435, 542, 571, 575, 579, 666, 673, 679, 697, 708, 743, 760, 767], "ζ = 1/2": [-32, 29, 37, 39, 40, 43, 53, 54, 55, 81, 82, 110, 131, 180, 180, 209, 224, 244, 245, 255, 265, 356, 360, 362, 365, 367, 372, 379, 396, 396, 403, 406, 438, 552, 554, 580, 589, 667, 669, 671, 693, 721, 741, 763, 763]}, "(ζ, ζ, 0)": {"ζ = 0": [-77, -74, -48, -40, 0, 0, 0, 65, 66, 91, 92, 106, 128, 176, 194, 219, 219, 241, 246, 257, 257, 354, 355, 367, 368, 371, 376, 382, 388, 396, 408, 413, 432, 539, 570, 571, 582, 667, 676, 685, 694, 701, 743, 759, 770], "ζ = 1/4*": [-72, -27, 34, 42, 46, 55, 62, 68, 73, 76, 91, 105, 145, 176, 178, 217, 218, 244, 246, 259, 260, 353, 362, 363, 364, 365, 373, 382, 392, 399, 402, 410, 435, 542, 560, 588, 589, 665, 671, 686, 697, 710, 730, 760, 765], "ζ = 1/2": [-73, -60, 46, 60, 60, 62, 80, 86, 92, 104, 104, 121, 151, 176, 176, 214, 217, 246, 246, 261, 263, 352, 360, 360, 361, 368, 375, 381, 393, 393, 396, 410, 437, 544, 544, 613, 613, 665, 665, 681, 693, 710, 723, 761, 761]}, "(0, 0, ζ)": {"ζ = 0": [-77, -77, -48, -40, 0, 0, 0, 65, 65, 91, 91, 106, 128, 128, 217, 219, 219, 241, 246, 257, 257, 354, 354, 367, 367, 375, 376, 382, 382, 408, 408, 413, 427, 539, 570, 571, 594, 671, 676, 685, 685, 701, 701, 770, 793], "ζ = 1/4*": [-69, -69, -48, -40, 17, 17, 28, 63, 63, 83, 83, 101, 128, 128, 217, 219, 219, 242, 246, 257, 257, 355, 355, 366, 366, 375, 376, 383, 383, 408, 408, 415, 425, 540, 570, 571, 592, 670, 677, 686, 686, 701, 701, 772, 791], "ζ = 1/2": [-55, -55, -48, -40, 23, 23, 42, 59, 59, 72, 72, 95, 128, 128, 217, 219, 219, 242, 246, 257, 257, 358, 358, 363, 363, 375, 376, 383, 383, 408, 408, 418, 422, 542, 570, 571, 589, 669, 677, 686, 686, 701, 701, 775, 789]}}, "density_of_states": {"bin_width_cm-1": 40, "percent_of_modes": [5, 12, 6, 3, 4, 5, 9, 0, 3, 17, 7, 0, 0, 4, 5, 1, 5, 6, 2, 4], "percent_imaginary": 4.6}, "mean_frequency_cm-1": null, "zero_point_energy_meV_per_atom": null, "vibrational_entropy_J_per_K_mol_atoms": null, "isochoric_heat_capacity_J_per_K_mol_atoms": null}, "structure": {"cell": {"a": 5.281, "c": 7.47}, "sites": [["Ca", "1a", 0, 0, 0], ["As", "2g", 0, 0.5, 0.2522], ["F", "2g", 0, 0.5, 0.0123], ["F", "2g", 0, 0.5, 0.4778], ["F", "8l", 0.2269, 0.2619, 0.2347]], "relaxed_in": "r²SCAN+rVV10", "starting_structure": "a calculated one from the Materials Project"}, "ground_state": {"method": "r²SCAN+rVV10", "program": "our DFT code", "energy_above_hull_meV_per_atom": 42, "magnetic_order": "none"}, "notes_on_the_results": {"notes": ["There are imaginary modes at 6 of the 6 wavevectors that were calculated. The lowest calculated mode is 77i cm⁻¹ at Γ. It has 96% of its kinetic energy on F. F moves furthest. So the crystal would distort at 0 K, unless zero-point motion prevents it. Heat can make such a structure stable, which harmonic phonons can't show.", "The sums over the modes don't count as values, since they need every mode to be real. With every imaginary mode, which is 4.6% of all, taken as a real one of the same size, the sums over the zone give a mean frequency of 338 cm⁻¹, a zero-point energy of 62.9 meV per atom, and at 298 K an entropy of 25.4 and a heat capacity of 19.2 J/(K·mol of atoms). The lowest gap in the spectrum runs from 121 to 128 cm⁻¹.", "The remaining notes are on the crystal's structure and ground state.", "The crystal lies 42 meV per atom above another structure of this formula, one built by analogy with a form of MnAs₂F₁₂, in space group I-42d."]}, "run_times": {"this_property": ["Our DFT code, r²SCAN+rVV10 single point, 15 runs (15 atoms, 64 k-points): 14 to 20 s each on 4 vCPUs (AMD EPYC), summing to 4.7 min.", "Our DFT code, r²SCAN+rVV10 single point, 47 runs (30 atoms, 32 k-points): 11 to 18 s each on 16 vCPUs (AMD EPYC), summing to 11 min.", "Our DFT code, r²SCAN DFPT permittivity and Born charges with their ground state (15 atoms, 75 k-points, further k-points of its own for the field's response): 9 s on 16 vCPUs (AMD EPYC).", "phonopy, phonon spectrum and thermal properties from given force constants (15 atoms): 2 s on 4 vCPUs (AMD EPYC).", "phonopy, phonon density of states from given force constants (15 atoms): 2 s on 4 vCPUs (AMD EPYC).", "phonopy, phonon dispersion from given force constants (15 atoms): 1 s on 4 vCPUs (AMD EPYC).", "Together these used 3.2 vCPU-hours."]}}